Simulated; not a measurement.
{"formula": "Rb3Ag2PuCl9", "space_group": "C2/m", "property": "Bader charges", "method": {"name": "r²SCAN+U (U = 1 eV on Pu), with Bader's analysis of the density", "program": "our DFT code", "known_error": "In our tests on over 100 crystals, our DFT code's and VASP's mean charges of an element differed by 0.01 e in the median, and by about 0.3 e at most, in perchlorates, where our DFT code's match a calculation with all the electrons."}, "notes": ["Sites are numbered by element in the order of the structure's list, and are given only where an element's atoms differ by 0.05 e or more.", "A Bader charge is not an oxidation state: in a salt it's usually smaller, and in an alloy it also counts how the atoms share the space.", "Our own script averages the atoms' charges, and gives any maximum of the density on a bond between two like atoms of a non-metal or metalloid to those atoms.", "Electrons between the atoms, as in an electride, count as an atom's unless the density has a maximum there.", "The values leave out spin–orbit coupling.", "The remaining notes are on the crystal's structure and ground state.", "An order of f orbitals can distort a crystal far more here than it really does.", "r²SCAN+U can choose the wrong magnetic order, or give one to a crystal that really has none."], "caution": "The crystal's structure or ground state is in some doubt; see the notes after the results.", "values": {"mean_charges_e": {"Rb": 0.89, "Ag": 0.69, "Pu": 2.18, "Cl": -0.69}, "charges_of_unlike_sites_e": {"Cl1": -0.65, "Cl2": -0.7, "Cl3": -0.7, "Cl4": -0.7}, "mean_basin_volumes_Å3": {"Rb": 30.4, "Ag": 18.5, "Pu": 18.7, "Cl": 33.0}}, "structure": {"cell": {"a": 12.685, "b": 7.529, "c": 9.346, "beta": 91.52}, "sites": [["Rb", "2a", 0, 0, 0], ["Rb", "4i", 0.3286, 0, 0.2785], ["Ag", "4i", 0.3319, 0, 0.8422], ["Pu", "2c", 0, 0, 0.5], ["Cl", "2b", 0, 0.5, 0], ["Cl", "4e", 0.25, 0.25, 0], ["Cl", "4i", 0.1946, 0, 0.6158], ["Cl", "8j", 0.0609, 0.2422, 0.3162]], "relaxed_in": "r²SCAN+U (U = 1 eV on Pu)", "starting_structure": "a calculated one from the Alexandria database"}, "ground_state": {"method": "r²SCAN+U", "program": "our DFT code", "energy_above_hull_meV_per_atom": 29, "magnetic_order": "ferromagnetic", "kind_of_order_is_decided_in_this_method": false}, "notes_on_the_results": {"notes": ["The remaining notes are on the crystal's structure and ground state.", "The crystal's relaxation moved far from the starting structure.", "The crystal's relaxation began in space group P-3m1 with 15 atoms in the primitive cell, and didn't keep that symmetry.", "The ground state's moments on plutonium are the spins alone, without the orbital moments that spin–orbit coupling brings. The real moments on plutonium, and their order, may be quite different, or they may vanish.", "The magnetic order is undecided, since the lowest states are too close to rank with confidence.", "The ground state's Fermi level lies about 0.3 eV below a gap of about 0.5 eV, with 1 hole between them for every 15 atoms.", "The crystal comes out as a metal with its U, which suits insulators: a U favours moments, and an order of charges or orbitals that would open a gap can be missed."]}, "run_times": {"this_property": ["Our DFT code, r²SCAN+U single point with Bader charges (15 atoms, 256 k-points, spin-polarised): 3.4 min on 16 vCPUs (Intel Xeon)."]}}